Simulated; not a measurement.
{"formula": "TlMnCrSe3", "space_group": "P2_1/m", "property": "relaxed structure and formation energy", "method": {"name": "r²SCAN", "program": "our DFT code", "known_error": "On compounds other than oxides and halides in our tests, it missed measured formation enthalpies by 0.06 eV per atom and volumes by 1.6% on average. Its competing phases and elements may have used any of our builds. Put on one zero, their energies agreed within 0.13 meV per atom in nine of ten, but about one magnetic run in fifty ended in another state."}, "notes": ["The values with spin–orbit coupling rest on a further run, with no atom moved and the spins started along c. All the others leave it out. In our tests on six compounds, our DFT code and VASP differed by 0.01 eV per atom on average in the coupling's effect on the formation energy.", "The hull is built from a list of measured and predicted phases of these elements, in the same method. Most of those were relaxed by a learned potential and then loosely by DFT, which in a few left the potential's cell as it was.", "In our tests the cohesive energies of 22 transition metals missed by 0.4 eV per atom on average, and a compound carries its elements' errors in proportion.", "Without spin–orbit coupling, which lowers free atoms of Tl, Pb, Bi and Po, the cohesive energy is too high.", "A label such as Se1 counts that element's sites, in the structure's order.", "Our list of phases has no other structure of this formula, so none was compared.", "Its gap is called direct or indirect in the zone of the magnetic cell, which is twice as large as the crystal's primitive cell and folds its bands.", "r²SCAN can choose the wrong magnetic order, or give one to a crystal that really has none."], "caution": "Some of these results are doubtful; see the notes after them.", "structure": {"cell": {"a": 8.352, "b": 3.862, "c": 9.792, "beta": 111.62}, "sites": [["Tl", "2e", 0.2684, 0.25, 0.2569], ["Mn", "2e", 0.4265, 0.25, 0.8858], ["Cr", "2e", 0.8244, 0.25, 0.3591], ["Se", "2e", 0.3789, 0.25, 0.6245], ["Se", "2e", 0.7345, 0.25, 0.0632], ["Se", "2e", 0.9699, 0.25, 0.6324]], "relaxed_in": "r²SCAN", "before_relaxation": {"source": "a calculated one from the Open Quantum Materials Database", "space_group": "P2_1/m", "cell": {"a": 7.96, "b": 3.871, "c": 10.338, "beta": 111.7}, "sites": [["Tl", "2e", 0.2421, 0.25, 0.2214], ["Mn", "2e", 0.4262, 0.25, 0.8847], ["Cr", "2e", 0.8306, 0.25, 0.3617], ["Se", "2e", 0.3925, 0.25, 0.6412], ["Se", "2e", 0.7509, 0.25, 0.0763], ["Se", "2e", 0.9509, 0.25, 0.6206]]}}, "values": {"formation_energy_eV_per_atom": -0.785, "energy_above_hull_meV_per_atom": 18, "cohesive_energy_eV_per_atom": 3.51, "band_gap_eV": 0.69, "gap_is_direct": false, "least_direct_gap_eV": 0.95, "density_g_per_cm3": 6.2, "volume_Å3_per_atom": 24.47, "magnetic_order": "antiferromagnetic", "kind_of_order_is_decided_in_this_method": true, "net_moment_μB_per_formula_unit": 0.0, "formation_energy_with_spin_orbit_eV_per_atom": -0.758, "band_gap_with_spin_orbit_eV": 0.59, "dimensions_of_bonding": 3, "is_polar": false, "nearest_neighbours_Å": {"Mn–Se": 2.44, "Cr–Se": 2.5, "Tl–Se": 3.23}, "neighbours": {"Tl": "7 Se at 3.23 to 3.67 Å [1 more Se at 4.15 Å]", "Mn": "4 Se (1 at 2.44, 2 at 2.51 and 1 at 2.52 Å) and 2 Mn at 2.87 Å [MnSe₄ tetrahedron, angles 101 to 117°]", "Cr": "6 Se at 2.50 to 2.71 Å [CrSe₆ octahedron, angles 83 to 98°]", "Se1": "1 Mn at 2.44 Å, 2 Cr at 2.62 Å and 3 Tl (2 at 3.35 and 1 at 3.37 Å)", "Se2": "3 Mn (2 at 2.51 and 1 at 2.52 Å), 1 Cr at 2.71 Å and 2 Tl at 3.67 Å", "Se3": "3 Cr (1 at 2.50 and 2 at 2.57 Å) and 2 Tl at 3.23 Å"}, "shortest_distances_of_other_pairs_Å": {"Mn–Cr": 3.19, "Cr–Cr": 3.74, "Tl–Mn": 3.85, "Tl–Tl": 3.86}, "lowest_mixture_of_other_formulas": [{"formula": "TlCr3Se5", "space_group": "C2/m", "share_of_atoms": 0.5, "formation_energy_eV_per_atom": -0.808, "structure_is_from": "the Materials Project"}, {"formula": "Tl2Mn3Se4", "space_group": "P2/c", "share_of_atoms": 0.5, "formation_energy_eV_per_atom": -0.798, "structure_is_by_analogy": true}], "energy_above_that_mixture_meV_per_atom": 18}, "notes_on_the_results": {"notes": ["DFT reaches this structure both by itself and after a learned potential has taken the relaxation's first steps. No distortion of lower symmetry was looked for, except any that an order of spins or orbitals brings, so the crystal may be unstable against one.", "Through its 7 Se, Tl shares faces with 2 Tl, edges with 2 Tl, 3 Mn and 4 Cr, and corners with 3 Mn and 6 Cr. Through its 4 Se, Mn shares edges with 3 Tl, 2 Mn and 2 Cr, and corners with 3 Tl, 2 Mn (Mn–Se–Mn 101°) and 1 Cr. Through its 6 Se, Cr shares edges with 4 Tl, 2 Mn and 4 Cr, and corners with 6 Tl and 1 Mn.", "The formation energy is relative to hcp Tl, antiferromagnetic δ-Mn (lower in r²SCAN than its usual form), antiferromagnetic bcc Cr and trigonal Se.", "Without a U, the gap in r²SCAN of a compound with moments on an open d shell can be several times too narrow."]}, "run_times": {"relaxation_and_ground_state": ["The learned potential PET-OMat, first guess at the structure, which DFT may not use (12 atoms): 7 s on 4 vCPUs (AMD EPYC).", "Our DFT code, r²SCAN single point, 13 runs (12 atoms, spin-polarised): from 24 s (36 k-points) to 55 s (60 k-points, light settings) on 4 vCPUs (Intel Xeon), summing to 8.4 min.", "Our DFT code, r²SCAN single point, 22 runs (spin-polarised): from 9 s (24 atoms, 30 k-points, light settings) to 64 s (24 atoms, 36 k-points, light settings) on 16 vCPUs (Intel Xeon), summing to 7.6 min.", "Our DFT code, r²SCAN relaxation, 7 runs (spin-polarised): from 9 s (12 atoms, 36 k-points, 2 steps) to 92 s (24 atoms, 36 k-points, 9 steps) on 16 vCPUs (Intel Xeon), summing to 4.8 min.", "Our DFT code, r²SCAN single point with band energies, 4 runs (24 atoms, spin-polarised): from 23 s (24 k-points, bands at 15 k-points) to 3.9 min (80 k-points, bands at 59 k-points) on 16 vCPUs (Intel Xeon), summing to 7.0 min.", "Our DFT code, r²SCAN+SOC single point with band energies (24 atoms, 24 k-points, bands at 15 k-points): 74 s on 16 vCPUs (Intel Xeon).", "Together these used 6.1 vCPU-hours."]}}